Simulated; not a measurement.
{"formula": "V2FePtN", "space_group": "P4/mmm", "property": "magnetic moments under pressure", "method": {"name": "r²SCAN, from cells of slightly less and more volume with the shape and atoms relaxed, at 0 K", "program": "dft", "known_error": "In our tests of r²SCAN on three strongly magnetic metals, the net moment's fall with pressure was within 12% of the measured one in two of them, but three times too small in YFe₂, and in 29 crystals whose d ln m/d ln V was 1 or more, another meta-GGA found no magnetic order in half, and typically differed by a factor of two in the rest."}, "notes": ["The values leave out spin–orbit coupling.", "The remaining notes are on the crystal's structure and ground state.", "r²SCAN can give a metal moments that are too large, or that the real one lacks, and can choose the wrong order."], "values": {"log_moment_slope_with_log_volume": 2.39, "hydrostatic_bulk_modulus_GPa": 207}, "structure": {"cell": {"a": 3.931, "c": 3.863}, "sites": [["V", "2e", 0, 0.5, 0.5], ["Fe", "1a", 0, 0, 0], ["Pt", "1c", 0.5, 0.5, 0], ["N", "1b", 0, 0, 0.5]], "relaxed_in": "r²SCAN", "starting_structure": "a calculated one from the Open Quantum Materials Database"}, "ground_state": {"method": "r²SCAN", "program": "dft", "energy_above_hull_meV_per_atom": 137, "magnetic_order": "ferrimagnetic"}, "notes_on_the_results": {"notes": ["With 2% less and more volume (steps of 0.02 in ln V), and the shape and atoms relaxed, in the same magnetic order, the pressure changes by +4.33 and −3.94 GPa, which is a bulk modulus of 207 GPa. Each 1% of volume changes a by 0.30% and c by 0.40%.", "The integral of the spin density's size, which is 1.04 μB per atom, changes by −4.93% when squeezed and by +4.64% when stretched, so d ln m/d ln V is 2.39. The net moment changes by +0.119 and −0.107 μB per formula unit."]}, "run_times": {"this_property": ["r²SCAN relaxation in a fixed cell, 5 runs (5 atoms, 1,458 k-points, spin-polarised, 1 step): 6 to 15 s each on 16 vCPUs, summing to 54 s."]}}